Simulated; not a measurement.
{"formula": "Ga4AlSb5", "space_group": "R3m", "property": "point defect", "of": {"defect": "Ga on Al's site"}, "method": {"name": "HSE06 supercell at one k-point, with the atoms held where r²SCAN+rVV10 left them after a search in PBEsol, and corrected for its size", "program": "VASP 6.6.1, with our DFT code for the band gap and the permittivities, and pydefect 0.10.1 for the correction", "known_error": "This sort of defect wasn't checked systematically, but donors' levels deeper than 0.1 eV were 0.3 eV from measured ones on average, and anion vacancies' 0.5 eV."}, "notes": ["Charges from +2 to −2 were calculated, in a supercell of 70 atoms whose images lie 11.4 Å apart. There, at one mean-value k-point, away from Γ, VASP relaxed 15 defect structures with PBEsol, and then, with r²SCAN+rVV10, the best at each charge that the defect held. A relaxation stops, often at its first step in the second functional, once it is predicted to gain under 4 meV more in the first or 8 meV in the second, and that gain is counted. One that runs out of steps may have up to 50 meV left. The size correction (after Kumagai and Oba) uses a static permittivity of 15.0 to 15.2 by axis.", "An electron that might trap itself beside it wasn't sought. Only the nearest neighbours are listed, so longer bonds may be left out.", "The remaining notes are on the crystal's structure and ground state.", "Without spin–orbit coupling, a narrow gap in r²SCAN+rVV10 of a compound of Sb, Te, Hg or Tl can be too wide as well as too narrow.", "With spin–orbit coupling a gap in r²SCAN+rVV10 is usually too narrow, so it needn't be nearer the real one than the gap without."], "structure": {"cell": {"a": 4.325, "c": 52.961}, "sites": [["Ga", "3a", 0, 0, 0], ["Ga", "3a", 0, 0, 0.2004], ["Ga", "3a", 0, 0, 0.3998], ["Ga", "3a", 0, 0, 0.6002], ["Al", "3a", 0, 0, 0.8], ["Sb", "3a", 0, 0, 0.0499], ["Sb", "3a", 0, 0, 0.2503], ["Sb", "3a", 0, 0, 0.4498], ["Sb", "3a", 0, 0, 0.6501], ["Sb", "3a", 0, 0, 0.8504]], "relaxed_in": "r²SCAN+rVV10", "starting_structure": "a guess, made by putting other elements into another crystal's structure, and relaxing or resizing it with learned potentials"}, "values": {"host_band_gap_eV": 0.96, "stable_charges": [0], "transition_levels": []}, "ground_state": {"method": "r²SCAN+rVV10", "program": "our DFT code", "energy_above_hull_meV_per_atom": 1, "magnetic_order": "none"}, "notes_on_the_results": {"notes": ["VASP then ran HSE06 on one of the defect's structures and on the perfect cell, with the atoms held. Those are the states that were stable in r²SCAN or might become so, and the hybrid hasn't tested any other charge. The valence-band top is the perfect cell's highest level, moved by r²SCAN's step from its k-point to the true top, and the gap of 1.0 eV is HSE06's by our DFT code. These values leave out spin–orbit coupling, which narrows the ground state's gap by 0.21 eV.", "The defect is neutral at every Fermi level, with no level found in the gap. No positive state was found to be stable in the gap. No negative state was found to be stable in the gap.", "Counting from the valence-band top, the study from r²SCAN+rVV10's energies, in the same gap, has no level in the gap.", "At a charge of 0, it has 4 Sb at 2.64 Å, where Al had 4 Sb at 2.66 Å."]}, "run_times": {"this_property": ["Our DFT code, r²SCAN single point, 2 runs (10 atoms): 9 s (49 k-points) and 15 s (169 k-points) on 4 vCPUs (AMD EPYC).", "Our DFT code, r²SCAN single point with band energies, 3 runs (10 atoms, 100 k-points): from 14 s (bands at 7 k-points) to 27 s (bands at 55 k-points) on 4 vCPUs (AMD EPYC), summing to 57 s.", "Our DFT code, HSE06 single point with band energies (10 atoms, 64 k-points, bands at 2 k-points): 2.0 min on 16 vCPUs (AMD EPYC).", "Our DFT code, r²SCAN DFPT Γ-point phonons, permittivity and Born charges with their ground state (10 atoms, 169 k-points, further k-points of its own for the field's response): 4.4 min on 16 vCPUs (AMD EPYC).", "pydefect, finite-size charge corrections, 12 runs: 2 to 3 s each on 4 vCPUs (AMD EPYC), summing to 31 s.", "Its runs, timed or not, include those on the perfect crystal, and the semilocal search for the defect's structures."]}}